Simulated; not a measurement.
{"formula": "HfZr2Ni4As4", "space_group": "Pm", "property": "orbital make-up of the electronic states", "method": {"name": "r²SCAN, with Löwdin's projections of the states", "program": "our DFT code", "known_error": "In our tests on 61 crystals, our DFT code and VASP agreed within 0.05 eV on a centre and 1 point on a share nine times in ten, but another choice of orbitals often changes a share by 10 to 60% of itself, and typically moves a centre by 0.1 eV, or by 0.3 for an early metal's d and 0.7 for a metal's p."}, "notes": ["Our DFT code projects the states on free atoms' orbitals, made orthogonal by Löwdin's method, and our own script averages over energy, so counts and shares are approximate.", "A shell's centre is the mean energy of the middle 80% of its filled states, over all its element's atoms, and its marks are the means around their 10% and 90% points. Its count includes its share of the bonds, so a formally empty shell has one too.", "Energies are from the Fermi level, and states are counted down to −12 eV, or −17 for Hf 5d, Zr 4d, As 4s and As 4p. A shell may have gaps between its marks, so its centre is a mean and needn't be a level. Weight in a distant band can pull a mark far out, and the centre too.", "Densities of states are of both spins, and are converged to about 5%, except beside narrow peaks and in dips. Those at the Fermi level are averaged over about 0.1 eV, so beside a steep edge they take in its tail.", "The rest of the states lies in shells that aren't named, such as most elements' outer s, or in no orbital, as between the atoms. Most metals' empty p shells aren't projected on, so their neighbours' counts and shares take in part of that weight.", "These states are calculated without spin–orbit coupling, which would split Hf 5d."], "structure": {"cell": {"a": 6.433, "b": 3.808, "c": 7.194, "beta": 90.11}, "sites": [["Hf", "1a", 0, 0, 0], ["Zr", "1b", 0.0476, 0.5, 0.6223], ["Zr", "1b", 0.5397, 0.5, 0.4856], ["Ni", "1a", 0.3704, 0, 0.7516], ["Ni", "1a", 0.8843, 0, 0.3668], ["Ni", "1b", 0.1393, 0.5, 0.246], ["Ni", "1b", 0.6655, 0.5, 0.8675], ["As", "1a", 0.2591, 0, 0.4105], ["As", "1a", 0.75, 0, 0.6883], ["As", "1b", 0.2966, 0.5, 0.9399], ["As", "1b", 0.7613, 0.5, 0.1826]], "relaxed_in": "r²SCAN", "starting_structure": "a calculated one from the Open Quantum Materials Database"}, "values": {"filled_shells": {"Hf 5d": {"electrons_per_atom": 3.1, "centre_eV": -3.31, "lower_mark_eV": null, "upper_mark_eV": -0.9}, "Zr 4d": {"electrons_per_atom": 3.2, "centre_eV": -3.05, "lower_mark_eV": -8.0, "upper_mark_eV": -0.7}, "Ni 3d": {"electrons_per_atom": 8.9, "centre_eV": -2.28, "lower_mark_eV": -4.1, "upper_mark_eV": -1.0}, "As 4s": {"electrons_per_atom": 1.5, "centre_eV": -12.26, "lower_mark_eV": -13.1, "upper_mark_eV": -8.7}, "As 4p": {"electrons_per_atom": 3.8, "centre_eV": -4.46, "lower_mark_eV": -6.5, "upper_mark_eV": -1.6}}, "states_at_the_fermi_level_per_eV_per_atom": 0.18, "mean_states_per_eV_per_atom_in_ranges_from_the_fermi_level": {"−1.5 to 0 eV": 0.64, "−0.3 to 0 eV": 0.17, "0 to 0.3 eV": 0.53, "0 to 1.5 eV": 0.48}, "shares_at_the_fermi_level_percent": {"Ni 3d": 39, "Zr 4d": 28, "As 4p": 15, "Hf 5d": 12, "As 4s": 1, "the rest": 5}, "states_at_the_fermi_level_per_eV_per_atom_of_its_element": {"Hf 5d": 0.24, "Zr 4d": 0.29, "Ni 3d": 0.2, "As 4s": 0.006, "As 4p": 0.076}}, "ground_state": {"method": "r²SCAN", "program": "our DFT code", "energy_above_hull_meV_per_atom": 32, "magnetic_order": "none"}, "notes_on_the_results": {"notes": ["Part of Hf 5d lies far down, among the s bands, which pull its lower mark down to −8.8 eV, so that isn't given as a value.", "Within 1.5 eV of the Fermi level the density of states, per eV and atom and averaged over about 0.1 eV, is highest (1.07) at −0.70 eV. Within 1.5 eV of the Fermi level it is lowest (0.15) at −0.10 eV."]}, "run_times": {"this_property": ["Our DFT code, r²SCAN single point with density of states (11 atoms, 270 k-points, 1,530-point k-mesh for the density of states): 1.7 min on 16 vCPUs (AMD EPYC)."]}}